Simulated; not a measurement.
{"formula": "C12H20O5", "space_group": "C2", "property": "Bader charges", "method": {"name": "r²SCAN+rVV10, with Bader's analysis of the density", "program": "our DFT code", "known_error": "In our tests on over 100 crystals, our DFT code's and VASP's mean charges of an element differed by 0.01 e in the median, and by about 0.3 e at most, in perchlorates, where our DFT code's match a calculation with all the electrons."}, "notes": ["Sites are numbered by element in the order of the structure's list, and are given only where an element's atoms differ by 0.05 e or more.", "A Bader charge is not an oxidation state: in a salt it's usually smaller, and in an alloy it also counts how the atoms share the space.", "Our own script averages the atoms' charges, and gives any maximum of the density on a bond between two like atoms of a non-metal or metalloid to those atoms.", "The remaining notes are on the crystal's structure and ground state.", "In a crystal of molecules, the gap in r²SCAN+rVV10 was typically 35 to 45% narrower than by G₀W₀ in our tests."], "values": {"mean_charges_e": {"C": 0.3, "H": 0.12, "O": -1.19}, "charges_of_unlike_sites_e": {"C1": 0.02, "C2": 0.52, "C3": -0.01, "C4": 0.03, "C5": 0.5, "C6": -0.02, "C7": 0.55, "C8": 0.44, "C9": 0.04, "C10": 1.64, "C11": -0.06, "C12": -0.08, "H1": 0.63, "H2": 0.01, "H3": 0.02, "H4": -0.01, "H5": 0.63, "H6": 0.03, "H7": 0.03, "H8": 0.04, "H9": 0.62, "H10": 0.06, "H11": -0.01, "H12": 0.08, "H13": 0.03, "H14": 0.04, "H15": -0.01, "H16": 0.07, "H17": -0.01, "H18": 0.05, "H19": 0.0, "H20": 0.09, "O1": -1.2, "O2": -1.19, "O3": -1.19, "O4": -1.24, "O5": -1.14}, "mean_basin_volumes_Å3": {"C": 7.9, "H": 5.9, "O": 15.0}}, "structure": {"cell": {"a": 16.637, "b": 4.856, "c": 15.941, "beta": 113.89}, "sites": [["C", "4c", 0.0652, 0, 0.2506], ["C", "4c", 0.1059, 0.3623, 0.6697], ["C", "4c", 0.1042, 0.9347, 0.1809], ["C", "4c", 0.1218, 0.443, 0.8328], ["C", "4c", 0.1167, 0.8721, 0.3451], ["C", "4c", 0.1294, 0.5237, 0.992], ["C", "4c", 0.1341, 0.4412, 0.5921], ["C", "4c", 0.1568, 0.5111, 0.7611], ["C", "4c", 0.1694, 0.59, 0.9238], ["C", "4c", 0.1901, 0.0838, 0.2037], ["C", "4c", 0.208, 0.9842, 0.387], ["C", "4c", 0.2243, 0.3357, 0.6116], ["H", "4c", 0.0015, 0.6058, 0.6213], ["H", "4c", -0.0025, 0.9243, 0.2248], ["H", "4c", 0.0519, 0.4942, 0.805], ["H", "4c", 0.0617, 0.5994, 0.9675], ["H", "4c", 0.0444, 0.101, 0.3925], ["H", "4c", 0.0627, 0.223, 0.2583], ["H", "4c", 0.0588, 1.0087, 0.1133], ["H", "4c", 0.0866, 0.3353, 0.5311], ["H", "4c", 0.1096, 0.7814, 0.517], ["H", "4c", 0.1153, 0.1402, 0.6809], ["H", "4c", 0.1263, 0.2195, 0.8439], ["H", "4c", 0.1138, 0.7139, 0.1766], ["H", "4c", 0.1198, 0.6486, 0.3376], ["H", "4c", 0.1671, 0.6126, 0.0595], ["H", "4c", 0.1273, 0.3008, 0.0014], ["H", "4c", 0.1571, 0.7333, 0.75], ["H", "4c", 0.1677, 0.8128, 0.9119], ["H", "4c", 0.2157, 0.2017, 0.405], ["H", "4c", 0.2389, 0.5321, 0.9525], ["H", "4c", 0.2341, 0.1203, 0.6322], ["O", "4c", 0.0143, 0.4128, 0.6402], ["O", "4c", 0.0683, 0.9129, 0.4017], ["O", "4c", 0.1241, 0.7301, 0.5807], ["O", "4c", 0.2003, 0.3282, 0.2189], ["O", "4c", 0.2463, 0.4116, 0.7953]], "relaxed_in": "r²SCAN+rVV10", "starting_structure": "a measured one from the Crystallography Open Database"}, "ground_state": {"method": "r²SCAN+rVV10", "program": "our DFT code", "energy_above_hull_meV_per_atom": 158, "magnetic_order": "none"}, "notes_on_the_results": {"notes": ["The remaining notes are on the crystal's structure and ground state.", "Its volume ends 6% smaller than in the measured structure from which it began. The calculation leaves out thermal and zero-point expansion."]}, "run_times": {"this_property": ["Our DFT code, r²SCAN+rVV10 single point with Bader charges (74 atoms, 100 k-points): 68 s on 16 vCPUs (Intel Xeon)."]}}